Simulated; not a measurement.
{"formula": "Ca2IrIn3", "space_group": "P6_3/mmc", "property": "orbital make-up of the electronic states", "method": {"name": "r²SCAN, with Löwdin's projections of the states", "program": "our DFT code", "known_error": "In our tests on 61 crystals, our DFT code and VASP agreed within 0.05 eV on a centre and 1 point on a share nine times in ten, but another choice of orbitals often changes a share by 10 to 60% of itself, and typically moves a centre by 0.1 eV, or by 0.3 for an early metal's d and 0.7 for a metal's p."}, "notes": ["Our DFT code projects the states on free atoms' orbitals, made orthogonal by Löwdin's method, and our own script averages over energy, so counts and shares are approximate.", "A shell's centre is the mean energy of the middle 80% of its filled states, over all its element's atoms, and its marks are the means around their 10% and 90% points. Its count includes its share of the bonds, so a formally empty shell has one too.", "Energies are from the Fermi level, and states are counted down to −12 eV, or −17 for In 5s and In 5p. A shell may have gaps between its marks, so its centre is a mean and needn't be a level. Weight in a distant band can pull a mark far out, and the centre too.", "Densities of states are of both spins, and are converged to about 5%, except beside narrow peaks and in dips. Those at the Fermi level are averaged over about 0.1 eV, so beside a steep edge they take in its tail.", "The rest of the states lies in shells that aren't named, such as most elements' outer s, or in no orbital, as between the atoms. Most metals' empty p shells aren't projected on, so their neighbours' counts and shares take in part of that weight.", "The empty d shell of Ca is projected on for the shares, and not for the counts.", "The d shell of Ca is wide enough to take in part of the neighbours' states, so its weight at the Fermi level can be too high.", "These states are calculated without spin–orbit coupling, which would split In 5p and Ir 5d."], "structure": {"cell": {"a": 5.911, "c": 9.146}, "sites": [["Ca", "4f", "1/3", "2/3", 0.0527], ["Ir", "2a", 0, 0, 0], ["In", "6h", 0.8362, 0.6724, 0.25]], "relaxed_in": "r²SCAN", "starting_structure": "a calculated one from the Alexandria database"}, "values": {"filled_shells": {"Ir 5d": {"electrons_per_atom": 8.3, "centre_eV": -2.01, "lower_mark_eV": -3.4, "upper_mark_eV": -0.9}, "In 5s": {"electrons_per_atom": 1.2, "centre_eV": -5.82, "lower_mark_eV": -8.6, "upper_mark_eV": -2.0}, "In 5p": {"electrons_per_atom": 2.6, "centre_eV": -2.73, "lower_mark_eV": -6.7, "upper_mark_eV": -0.4}}, "states_at_the_fermi_level_per_eV_per_atom": 0.45, "mean_states_per_eV_per_atom_in_ranges_from_the_fermi_level": {"−1.5 to 0 eV": 0.54, "−0.3 to 0 eV": 0.57, "0 to 0.3 eV": 0.35, "0 to 1.5 eV": 0.34}, "shares_at_the_fermi_level_percent": {"In 5p": 46, "Ca 3d": 22, "Ir 5d": 21, "In 5s": 4, "the rest": 7}, "states_at_the_fermi_level_per_eV_per_atom_of_its_element": {"Ca 3d": 0.3, "Ir 5d": 0.58, "In 5s": 0.034, "In 5p": 0.42}}, "ground_state": {"method": "r²SCAN", "program": "our DFT code", "energy_above_hull_meV_per_atom": 41, "magnetic_order": "none"}, "notes_on_the_results": {"notes": ["Within 1.5 eV of the Fermi level the density of states, per eV and atom and averaged over about 0.1 eV, is highest (0.78) at −0.85 eV. It stays above half of that from −1.08 to +0.08 eV. Within 1.5 eV of the Fermi level it is lowest (0.22) at +1.00 eV."]}, "run_times": {"this_property": ["Our DFT code, r²SCAN single point with density of states, 2 runs (12 atoms, 196 k-points, 1,183-point k-mesh for the density of states): 15 to 17 s each on 16 vCPUs (AMD EPYC).", "Of these, the runs added for the analysis of the shells (methods run: r²SCAN) used 4.5 vCPU-minutes.", "Of these, the runs added for the analysis of the Fermi level (methods run: r²SCAN) used 4.0 vCPU-minutes.", "A calculation may also rest on runs that weren't added for it."]}}